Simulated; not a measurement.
{"formula": "W2B", "space_group": "I4/mcm", "property": "lattice thermal conductivity", "of": {"temperature_K": 300}, "method": {"name": "harmonic phonons by finite displacements in r²SCAN", "program": "Our DFT code for the forces and phonopy 4.13 for the interpolation, with our own scripts for the force constants and sums", "known_error": "In our tests of r²SCAN, 11 of 136 crystals with a measured structure had an imaginary mode, and in 7 crystals whose lowest mode was at 20i to 73i cm⁻¹, VASP's lay within 9 cm⁻¹ of it."}, "notes": ["The electrons are smeared by 0.15 eV, which weakens any anomaly that comes from the Fermi surface.", "In a metal an imaginary mode can depend on the functional: in our test on a compound without moments, one of about 70i cm⁻¹ in r²SCAN was a real 75 in PBEsol.", "The k-points can move a metal's low modes far: in our tests a denser mesh raised one by half in one metal, and made a large imaginary one real in another.", "The values leave out spin–orbit coupling."], "caution": "Some of these results are doubtful; see the notes after them.", "values": {"conductivity_W_per_m_K": null}, "structure": {"cell": {"a": 5.561, "c": 4.758}, "sites": [["W", "8h", 0.1699, 0.6699, 0], ["B", "4a", 0, 0, 0.25]], "relaxed_in": "r²SCAN", "starting_structure": "a measured one from the Crystallography Open Database"}, "ground_state": {"method": "r²SCAN", "program": "our DFT code", "energy_above_hull_meV_per_atom": 0, "magnetic_order": "none"}, "notes_on_the_results": {"notes": ["No conductivity was calculated, since the Boltzmann equation needs every phonon to be real.", "There are imaginary modes at 1 of the 4 wavevectors that were calculated. The lowest calculated mode is 73i cm⁻¹ at Γ. It has 73% of its kinetic energy on W and 27% on B. B moves furthest. So the crystal, as calculated, would distort at 0 K, unless zero-point motion prevents it. Heat can make such a structure stable, which harmonic phonons can't show."]}, "run_times": {"this_property": ["Our DFT code, r²SCAN single point, 15 runs: from 9 s (6 atoms, 1,400 k-points) to 46 s (12 atoms, 700 k-points) on 16 vCPUs, summing to 6.2 min.", "phonopy, phonon spectrum and thermal properties from given force constants (6 atoms): 2 s on 4 vCPUs (Intel Xeon).", "phonopy, phonon density of states from given force constants (6 atoms): 1 s on 4 vCPUs (Intel Xeon).", "Together these used 99 vCPU-minutes."]}}